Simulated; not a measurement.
{"formula": "RhSn4", "space_group": "P3_121", "property": "orbital make-up of the electronic states", "method": {"name": "r²SCAN, with Löwdin's projections of the states", "program": "our DFT code", "known_error": "In our tests on 61 crystals, our DFT code and VASP agreed within 0.05 eV on a centre and 1 point on a share nine times in ten, but another choice of orbitals often changes a share by 10 to 60% of itself, and typically moves a centre by 0.1 eV, or by 0.3 for an early metal's d and 0.7 for a metal's p."}, "notes": ["Our DFT code projects the states on free atoms' orbitals, made orthogonal by Löwdin's method, and our own script averages over energy, so counts and shares are approximate.", "A shell's centre is the mean energy of the middle 80% of its filled states, over all its element's atoms, and its marks are the means around their 10% and 90% points. Its count includes its share of the bonds, so a formally empty shell has one too.", "Energies are from the Fermi level, and states are counted down to −12 eV, or −17 for Sn 5s and Sn 5p. A shell may have gaps between its marks, so its centre is a mean and needn't be a level. Weight in a distant band can pull a mark far out, and the centre too.", "Densities of states are of both spins, and are converged to about 5%, except beside narrow peaks and in dips. Those at the Fermi level are averaged over about 0.1 eV, so beside a steep edge they take in its tail.", "The rest of the states lies in shells that aren't named, such as most elements' outer s, or in no orbital, as between the atoms. Most metals' empty p shells aren't projected on, so their neighbours' counts and shares take in part of that weight.", "These states are calculated without spin–orbit coupling, which would split Sn 5p.", "The remaining notes are on the crystal's structure and ground state.", "r²SCAN puts grey tin, the reference for Sn, about 0.1 eV per atom too far below white tin, the metal (against the real difference in Mehl et al., arXiv:2010.07168). So a metal's formation energy can be about 0.1 eV too high for each Sn atom, as our fit to measured intermetallics also finds, with a wide scatter. That changes its energy above the hull only where elemental Sn is a competing phase."], "values": {"filled_shells": {"Rh 4d": {"electrons_per_atom": 8.4, "centre_eV": -2.83, "lower_mark_eV": -4.7, "upper_mark_eV": -1.5}, "Sn 5s": {"electrons_per_atom": 1.5, "centre_eV": -7.09, "lower_mark_eV": -10.3, "upper_mark_eV": -2.2}, "Sn 5p": {"electrons_per_atom": 2.4, "centre_eV": -3.46, "lower_mark_eV": -8.4, "upper_mark_eV": -0.8}}, "states_at_the_fermi_level_per_eV_per_atom": 0.35, "mean_states_per_eV_per_atom_in_ranges_from_the_fermi_level": {"−1.5 to 0 eV": 0.46, "−0.3 to 0 eV": 0.32, "0 to 0.3 eV": 0.22, "0 to 1.5 eV": 0.37}, "shares_at_the_fermi_level_percent": {"Sn 5p": 59, "Sn 5s": 19, "Rh 4d": 18, "the rest": 4}, "states_at_the_fermi_level_per_eV_per_atom_of_its_element": {"Rh 4d": 0.31, "Sn 5s": 0.081, "Sn 5p": 0.26}}, "structure": {"cell": {"a": 6.833, "c": 8.653}, "sites": [["Rh", "3a", 0.3113, 0, "1/3"], ["Sn", "3b", 0.0828, 0, "5/6"], ["Sn", "3b", 0.627, 0, "5/6"], ["Sn", "6c", 0.2371, 0.497, 0.9322]], "relaxed_in": "r²SCAN", "starting_structure": "a calculated one from the Materials Cloud three-dimensional crystals database, as copied in the data set Massive Atomic Diversity"}, "ground_state": {"method": "r²SCAN", "program": "our DFT code", "energy_above_hull_meV_per_atom": 25, "magnetic_order": "none"}, "notes_on_the_results": {"notes": ["Within 1.5 eV of the Fermi level the density of states, per eV and atom and averaged over about 0.1 eV, is highest (0.72) at the lower end of that range. Within 1.5 eV of the Fermi level it is lowest (0.099) at +0.30 eV."]}, "run_times": {"this_property": ["Our DFT code, r²SCAN single point with density of states (15 atoms, 144 k-points, 968-point k-mesh for the density of states): 68 s on 16 vCPUs (AMD EPYC)."]}}